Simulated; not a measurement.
{"formula": "CoNi5Ga2", "space_group": "Pbam", "property": "Bader charges", "method": {"name": "r²SCAN, with Bader's analysis of the density", "program": "our DFT code", "known_error": "In our tests on over 100 crystals, our DFT code's and VASP's mean charges of an element differed by 0.01 e in the median, and by about 0.3 e at most, in perchlorates, where our DFT code's match a calculation with all the electrons."}, "notes": ["A Bader charge is not an oxidation state: in a salt it's usually smaller, and in an alloy it also counts how the atoms share the space.", "Our own script averages the atoms' charges, and gives any maximum of the density on a bond between two like atoms of a non-metal or metalloid to those atoms.", "Electrons between the atoms, as in an electride, count as an atom's unless the density has a maximum there.", "The remaining notes are on the crystal's structure and ground state.", "r²SCAN puts the magnetic metals Cr, Fe and Co too low in energy beside many of their compounds, so one that has been made can seem unstable, most of all where that element is among its competing phases.", "r²SCAN can give a metal moments that are too large, or that the real one lacks, and can choose the wrong order."], "structure": {"cell": {"a": 5.006, "b": 10.019, "c": 3.571}, "sites": [["Co", "2a", 0, 0, 0], ["Ni", "2c", 0, 0.5, 0], ["Ni", "4g", -0.0125, 0.2485, 0], ["Ni", "4h", 0.2391, 0.1222, 0.5], ["Ga", "4h", 0.2349, 0.3708, 0.5]], "relaxed_in": "r²SCAN", "starting_structure": "a calculated one from the Alexandria database"}, "values": {"mean_charges_e": {"Co": 0.11, "Ni": -0.19, "Ga": 0.42}, "mean_basin_volumes_Å3": {"Co": 10.9, "Ni": 11.3, "Ga": 11.1}}, "ground_state": {"method": "r²SCAN", "program": "our DFT code", "energy_above_hull_meV_per_atom": 35, "magnetic_order": "ferromagnetic"}, "run_times": {"this_property": ["Our DFT code, r²SCAN single point with Bader charges (16 atoms, 512 k-points, spin-polarised): 81 s on 16 vCPUs (Intel Xeon)."]}}